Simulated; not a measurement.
{"formula": "Ba2MgIn2P4", "space_group": "C2/m", "property": "Bader charges", "method": {"name": "r²SCAN+rVV10, with Bader's analysis of the density", "program": "our DFT code", "known_error": "In our tests on over 100 crystals, our DFT code's and VASP's mean charges of an element differed by 0.01 e in the median, and by about 0.3 e at most, in perchlorates, where our DFT code's match a calculation with all the electrons."}, "notes": ["Sites are numbered by element in the order of the structure's list, and are given only where an element's atoms differ by 0.05 e or more.", "A Bader charge is not an oxidation state: in a salt it's usually smaller, and in an alloy it also counts how the atoms share the space.", "Our own script averages the atoms' charges, and gives any maximum of the density on a bond between two like atoms of a non-metal or metalloid to those atoms."], "caution": "The crystal's structure or ground state is in some doubt; see the notes after the results.", "values": {"mean_charges_e": {"Ba": 1.36, "Mg": 1.63, "In": 0.82, "P": -1.5}, "charges_of_unlike_sites_e": {"P1": -1.32, "P2": -1.68}, "mean_basin_volumes_Å3": {"Ba": 27.1, "Mg": 6.9, "In": 19.8, "P": 32.4}}, "structure": {"cell": {"a": 16.054, "b": 4.069, "c": 7.398, "beta": 107.67}, "sites": [["Ba", "4i", 0.1194, 0, 0.5413], ["Mg", "2a", 0, 0, 0], ["In", "4i", 0.3354, 0, 0.9997], ["P", "4i", 0.2212, 0, 0.2142], ["P", "4i", 0.4848, 0, 0.2342]], "relaxed_in": "r²SCAN+rVV10", "starting_structure": "a calculated one from the Alexandria database"}, "ground_state": {"method": "r²SCAN+rVV10", "program": "our DFT code", "energy_above_hull_meV_per_atom": 71, "magnetic_order": "none"}, "notes_on_the_results": {"notes": ["The remaining notes are on the crystal's structure and ground state.", "At its size, the gap in r²SCAN+rVV10 is typically 20 to 40% too narrow, by our tests, and can be under half the real one."]}, "run_times": {"this_property": ["Our DFT code, r²SCAN+rVV10 single point with Bader charges (9 atoms, 200 k-points): 9 s on 16 vCPUs (AMD EPYC)."]}}